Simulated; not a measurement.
{"formula": "MnIr3", "space_group": "Pmmn", "property": "orbital make-up of the electronic states", "method": {"name": "r²SCAN, with Löwdin's projections of the states", "program": "our DFT code", "known_error": "In our tests on 61 crystals, our DFT code and VASP agreed within 0.05 eV on a centre and 1 point on a share nine times in ten, but another choice of orbitals often changes a share by 10 to 60% of itself, and typically moves a centre by 0.1 eV, or by 0.3 for an early metal's d and 0.7 for a metal's p."}, "notes": ["Our DFT code projects the states on free atoms' orbitals, made orthogonal by Löwdin's method, and our own script averages over energy, so counts and shares are approximate.", "A shell's centre is the mean energy of the middle 80% of its filled states, over all its element's atoms, and its marks are the means around their 10% and 90% points. Its count includes its share of the bonds, so a formally empty shell has one too.", "Energies are from the Fermi level, and states are counted down to −12 eV. A shell may have gaps between its marks, so its centre is a mean and needn't be a level. Weight in a distant band can pull a mark far out, and the centre too.", "Densities of states are of both spins, and are converged to about 5%, except beside narrow peaks and in dips. Those at the Fermi level are averaged over about 0.1 eV, so beside a steep edge they take in its tail.", "The rest of the states lies in shells that aren't named, such as most elements' outer s, or in no orbital, as between the atoms. Most metals' empty p shells aren't projected on, so their neighbours' counts and shares take in part of that weight.", "These states are calculated without spin–orbit coupling, which would split Ir 5d.", "The remaining notes are on the crystal's structure and ground state.", "r²SCAN can give a metal moments that are too large, or that the real one lacks, and can choose the wrong order."], "caution": "The crystal's structure or ground state is in some doubt; see the notes after the results.", "values": {"filled_shells": {"Mn 3d": {"electrons_per_atom": 5.6, "centre_eV": -2.95, "lower_mark_eV": -5.6, "upper_mark_eV": -0.9}, "Ir 5d": {"electrons_per_atom": 7.9, "centre_eV": -3.8, "lower_mark_eV": -6.5, "upper_mark_eV": -0.9}}, "states_at_the_fermi_level_per_eV_per_atom": 1.02, "mean_states_per_eV_per_atom_in_ranges_from_the_fermi_level": {"−1.5 to 0 eV": 0.9, "−0.3 to 0 eV": 0.9, "0 to 0.3 eV": 0.89, "0 to 1.5 eV": 0.83}, "shares_at_the_fermi_level_percent": {"Ir 5d": 75, "Mn 3d": 18, "the rest": 8}, "states_at_the_fermi_level_per_eV_per_atom_of_its_element": {"Mn 3d": 0.73, "Ir 5d": 1.02}}, "structure": {"origin_choice": 2, "cell": {"a": 4.351, "b": 5.449, "c": 4.696}, "sites": [["Mn", "2a", 0.25, 0.25, 0.1649], ["Ir", "2b", 0.25, 0.75, 0.1635], ["Ir", "4e", 0.25, 0.5011, 0.6679]], "relaxed_in": "r²SCAN", "starting_structure": "a calculated one from the Alexandria database"}, "ground_state": {"method": "r²SCAN", "program": "our DFT code", "energy_above_hull_meV_per_atom": 58, "magnetic_order": "antiferromagnetic"}, "notes_on_the_results": {"notes": ["Within 1.5 eV of the Fermi level the density of states, per eV and atom and averaged over about 0.1 eV, is highest (1.15) at −1.10 eV. Within 1.5 eV of the Fermi level it is lowest (0.47) at +1.30 eV.", "The remaining notes are on the crystal's structure and ground state.", "Another structure of this formula, one built by analogy with a form of FeIr₃, in space group I4/mmm, lies 42 meV per atom below the crystal."]}, "run_times": {"this_property": ["Our DFT code, r²SCAN single point with density of states (16 atoms, 224 k-points, 1,260-point k-mesh for the density of states, spin-polarised): 73 s on 16 vCPUs (AMD EPYC)."]}}